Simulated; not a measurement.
{"formula": "TiCuZn11", "space_group": "C2/m", "property": "magnetic ground state among collinear orders", "method": {"name": "r²SCAN", "program": "dft", "known_error": "On metals with no moment on V to Ni or in an f shell in our tests, it told rightly whether a magnet has a net moment or is an antiferromagnet in 4 of 7, gave moments to 7 of 18 that have no magnetic order, and made weak magnets' moments several times too large. Its competing phases and elements may have used any of our builds. Put on one zero, their energies agreed within 0.13 meV per atom in nine of ten, but about one magnetic run in fifty ended in another state."}, "notes": ["The moments are spins alone, and a site's is that within a sphere whose radius is about 0.4 of its atom's shortest bond.", "r²SCAN can give a metal moments that are too large, or that the real one lacks, and can choose the wrong order."], "caution": "Some of these results are doubtful; see the notes after them.", "structure": {"cell": {"a": 5.02, "b": 12.102, "c": 6.539, "beta": 112.59}, "sites": [["Ti", "2a", 0, 0, 0], ["Cu", "2d", 0, 0.5, 0.5], ["Zn", "2c", 0, 0, 0.5], ["Zn", "4e", 0.25, 0.25, 0], ["Zn", "8j", 0.1014, 0.3958, 0.2116], ["Zn", "8j", 0.1834, 0.1716, 0.3509]], "relaxed_in": "r²SCAN", "starting_structure": "a calculated one from the Alexandria database"}, "values": {"magnetic_order": "antiferromagnetic", "kind_of_order_is_decided_in_this_method": true, "net_moment_μB_per_formula_unit": 0.0, "site_moments_μB": {"Ti": [0.9, -0.9]}, "list_of_orders": [{"order": "the ground state's order (spins opposed in none of the Ti–Ti pairs at 5.02 Å and half at 6.54 Å)", "energy_meV_per_magnetic_atom": -17.2}, {"order": "parallel spins (0.6 μB on Ti)", "energy_meV_per_magnetic_atom": 0}, {"order": "spins opposed in none of the Ti–Ti pairs at 5.02 Å and all at 6.54 Å", "energy_meV_per_magnetic_atom": 0.5}, {"order": "spins opposed in all of the Ti–Ti pairs at 5.02 Å and half at 6.54 Å (0.6 μB on Ti)", "energy_meV_per_magnetic_atom": 8.4}]}, "ground_state": {"method": "r²SCAN", "program": "dft", "energy_above_hull_meV_per_atom": 22}, "notes_on_the_results": {"notes": ["By their coarse meshes of k-points, the list's energies can be several meV off.", "Spins are parallel out to 5.02 Å, and opposed in half of the Ti–Ti pairs at 6.54 Å and in all at 8.55 Å. The spins form alternating (001) layers, 6.0 Å apart.", "This is the lowest state found from seven collinear starts. The list's distances and energies, per Ti, are from rougher runs with fewer k-points, on the structure relaxed from parallel spins. With the full k-points, and relaxed only where that promised a gain, this state lies 21 meV per Ti below parallel spins. Relaxing this order promised next to no gain, so its structure is the one to which the parallel start relaxed. The list leaves out the state without moments, which lies at +14.6."]}}